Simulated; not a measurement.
{"formula": "Mn7SiO12", "space_group": "I4_1/acd", "property": "the elastic constants, and the bulk, shear and Young's moduli", "method": {"name": "small strains, starting from the crystal as relaxed in vdW-DF-cx", "program": "VASP 6.6.1", "run_in": "vdW-DF-cx", "as_run": ["VASP strained the relaxed crystal, in vdW-DF-cx."], "in_general": "The cell is strained slightly along each independent direction, its atoms are relaxed, and the elastic constants are read from the stresses, in the ground state's own method and magnetic order. The moduli are Hill's means for a dense polycrystal at 0 K. They say how a perfect crystal gives at first, and nothing of when it yields or breaks. Our DFT code, VASP or ABINIT gives the forces and stresses, and our own scripts fit the constants to them. Outside our DFT code they also relax the atoms, and they correct VASP's stress for its cutoff."}, "notes": ["VASP strained the relaxed crystal, in vdW-DF-cx."], "structure": {"origin_choice": 2, "cell": {"a": 9.428, "c": 18.575}, "sites": [["Mn", "8b", 0, 0.25, 0.125], ["Mn", "16c", 0, 0, 0], ["Mn", "16e", 0.0355, 0, 0.25], ["Mn", "16f", 0.231, 0.481, 0.125], ["Si", "8a", 0, 0.25, 0.375], ["O", "32g", 0.0741, 0.1299, 0.9259], ["O", "32g", 0.0975, 0.1021, 0.6936], ["O", "32g", 0.1472, 0.069, 0.0565]], "relaxed_in": "vdW-DF-cx", "starting_structure": "a measured one from the Crystallography Open Database"}, "values": {"bulk_modulus_in_GPa": null, "shear_modulus_in_GPa": null, "Young's_modulus_in_GPa": null}, "notes_on_the_results": {"notes": ["Stiffness: no result. A strained cell's calculation didn't finish."]}, "run_times": {"this_calculation": ["The learned potential PET-OMat, finite-difference Hessian to precondition DFT's relaxation, 6 runs (80 atoms): 42 to 68 s each on 4 vCPUs (AMD EPYC), summing to 5.2 min.", "VASP, vdW-DF-cx relaxation in a fixed cell for the elastic constants, unfinished (80 atoms, 5×5×5 k-mesh, spin-polarised): 5.0 h on 32 vCPUs (AMD EPYC).", "Together these used 160 vCPU-hours."]}}